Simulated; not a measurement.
{"formula": "LaRh3Bi2", "space_group": "P2_1/m", "property": "plasma frequency and Fermi velocity", "method": {"name": "r²SCAN", "program": "The DFT code and BoltzTraP2 26.3.1", "known_error": "In our tests on 28 metals, its plasma frequencies missed the measured ones by 13% in the median and were mostly too high, most of all in the magnets Fe and FeSn, at 1.7 and 2.6 times the measured."}, "notes": ["BoltzTraP2 interpolated the bands from 1629 irreducible k-points. The sums over the Fermi surface are at 300 K, without spin–orbit coupling. The plasma frequency is Drude's, unscreened. All electrons are taken to have one mean free path λ, which isn't calculated. Correlations that make electrons heavier are left out."], "structure": {"cell": {"a": 4.788, "b": 5.175, "c": 10.617, "beta": 91.07}, "sites": [["La", "2e", 0.2407, 0.25, 0.2167], ["Rh", "2e", 0.2573, 0.25, 0.6116], ["Rh", "2e", 0.7656, 0.25, 0.7413], ["Rh", "2e", 0.8019, 0.25, 0.0169], ["Bi", "2e", 0.2783, 0.25, 0.8782], ["Bi", "2e", 0.752, 0.25, 0.4816]], "relaxed_in": "r²SCAN", "starting_structure": "a calculated one from the Alexandria database"}, "values": {"plasma_frequency_eV": 3.56, "rms_fermi_velocity_1e5_m_per_s": 4.28, "resistivity_times_mean_free_path_1e-16_ohm_m2": 17.6, "lowest_plasma_frequency_eV": 2.34, "highest_plasma_frequency_eV": 4.15, "resistivity_times_mean_free_path_along_best_axis_1e-16_ohm_m2": 12.9, "resistivity_times_mean_free_path_along_worst_axis_1e-16_ohm_m2": 38.9}, "ground_state": {"method": "r²SCAN", "program": "dft", "energy_above_hull_meV_per_atom": 68, "magnetic_order": "none"}, "notes_on_the_results": {"notes": ["The plasma frequency is 4.15 eV along a, 3.92 along b and 2.34 normal to the ab plane, with a root mean square of 3.56. On their own k-mesh, these sums have 0.58 states per eV and atom at the Fermi level.", "The resistivity times λ is 12.9 × 10⁻¹⁶ Ω m² along a, 14.8 along b and 38.9 normal to the ab plane, with a harmonic mean of 17.6."]}, "run_times": {"this_property": ["r²SCAN single point with band energies, 8 runs (12 atoms, 160 k-points): from 34 s (bands at 88 k-points) to 71 s (bands at 226 k-points) on 16 vCPUs, summing to 7.0 min.", "BoltzTraP2, band interpolation and Boltzmann transport, 4 runs (12 atoms, 8 bands): from 3 s (226 irreducible k-points) to 14 s (1,629 irreducible k-points) on 4 vCPUs (AMD EPYC), summing to 25 s.", "Together these used 1.9 vCPU-hours."]}}